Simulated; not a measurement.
{"formula": "GeSe2", "space_group": "I-42d", "property": "point defect", "of": {"defect": "As on Ge's site"}, "method": {"name": "DD-RSH-CAM supercell at one k-point, with the atoms relaxed from where r²SCAN+rVV10 left them after a search in PBEsol, and corrected for its size, with r²SCAN+rVV10's changes of energy in a larger supercell of 96 atoms", "program": "VASP 6.6.1, with our DFT code for the band gap and the permittivities, and pydefect 0.10.1 for the correction", "known_error": "Seventeen donors' levels were 0.19 eV from measured ones on average, but the six deeper than 0.1 eV were 0.4 off and the worst 1.7; those tests had no larger supercell and no relaxation in the hybrid."}, "notes": ["Charges from +1 to −1 were calculated, in a supercell of 48 atoms whose images lie 11.6 Å apart. There, at one mean-value k-point, away from Γ, VASP relaxed seven defect structures with PBEsol, and then, with r²SCAN+rVV10, the best at each charge that the defect held. A relaxation stops, often at its first step in the second functional, once it is predicted to gain under 4 meV more in the first or 8 meV in the second, and that gain is counted. One that runs out of steps may have up to 50 meV left. The size correction (after Kumagai and Oba) uses a static permittivity of 9.4 to 10.5 by axis.", "Only the nearest neighbours are listed, so longer bonds may be left out.", "The remaining notes are on the crystal's structure and ground state.", "The gap in r²SCAN+rVV10 is typically 20 to 30% too narrow, by our tests."], "caution": "Some of these results are doubtful; see the notes after them.", "values": {"host_band_gap_eV": 3.0, "stable_charges": [1, 0, -1], "transition_levels": [{"charges": "+1/0", "above_valence_band_eV": 1.55, "below_conduction_band_eV": 1.45}, {"charges": "0/-1", "above_valence_band_eV": 1.62, "below_conduction_band_eV": 1.37}], "capture_of_a_carrier": {"charge_before": 0, "captures": "hole", "zero_phonon_line_eV": 1.55, "relaxation_energy_eV": 0.69, "mean_phonon_energy_meV": 19, "huang_rhys_factor": 36.6, "classical_barrier_to_nonradiative_capture_eV": 0.27, "emission_peak_if_radiative_eV": 0.86, "emission_width_at_300_K_eV": 0.45}}, "structure": {"cell": {"a": 5.796, "c": 9.631}, "sites": [["Ge", "4a", 0, 0, 0], ["Se", "8d", 0.2475, 0.25, 0.125]], "relaxed_in": "r²SCAN+rVV10", "starting_structure": "a calculated one from the Materials Project"}, "ground_state": {"method": "r²SCAN+rVV10", "program": "our DFT code", "energy_above_hull_meV_per_atom": 0, "magnetic_order": "none"}, "notes_on_the_results": {"notes": ["VASP then relaxed the perfect cell and three of the defect's structures in DD-RSH-CAM, on the same lattice but without dispersion forces. The perfect cell's atoms moved by up to 0.05 Å, which gained 0.39 eV, and the defect's structures were given the same moves beforehand. The valence-band top is the perfect cell's highest level, moved by r²SCAN's step from its k-point to the true top. The gap of 3.00 eV is DD-RSH-CAM's by our DFT code on r²SCAN's structure, plus the 0.25 eV by which relaxing widened it at the cell's k-point. DD-RSH-CAM's share of exact exchange falls from 100% at short range to 14% at long range, which is the inverse of the crystal's electronic permittivity, and is half way between at 0.4 Å.", "With r²SCAN+rVV10, VASP also relaxed the states that are stable or nearly so in a larger supercell, of 96 atoms whose images lie 15.1 Å apart, and corrected them likewise. That changed their energies by 0.00 eV at +1, −0.01 eV at 0 and −0.05 eV at −1. DD-RSH-CAM wasn't run in that cell, and its energies at those charges are given the same changes.", "As the Fermi level rises through the gap, the defect's charge goes from +1 to 0, then −1. (+1/0) lies 1.55 eV above the valence-band top and 1.45 eV below the conduction-band bottom. (0/−1) lies 1.62 eV above the valence-band top and 1.37 eV below the conduction-band bottom.", "Counting from the valence-band top, the study from r²SCAN+rVV10's energies, in HSE06's gap of 2.4 eV, has (+1/0) at 1.01 eV; (0/−1) at 1.12 eV. That puts (+1/0) 1.36 eV and (0/−1) 1.25 eV below HSE06's conduction-band bottom.", "At a charge of +1, it has 4 Se at 2.32 Å, where Ge had 4 Se at 2.34 Å. At a charge of 0, with one unpaired electron and 71% of the atoms' spin on two Se and one As, it has 4 Se at 2.38 to 2.50 Å, where Ge had 4 Se at 2.34 Å. At a charge of −1, it has 4 Se at 2.42 to 2.65 Å, where Ge had 4 Se at 2.34 Å, and lies 0.4 Å off the site.", "The defect's own relaxation in DD-RSH-CAM gained 0.02 eV at +1, 0.01 eV at 0 and 0.03 eV at −1.", "At a charge of 0 the defect can capture a hole from the valence-band top, which frees 1.55 eV. The atoms then move, by 6.1 amu^½ Å in mass-weighted distance, and give 0.69 eV to phonons, so the emission peaks at 0.86 eV. Of that relaxation, 0.05 eV is the correction for the cell's size, mostly for the ions' polarisation beyond it. The motion and its forces are only those within the cell. By the forces that set off that motion, the phonons' mean energy is 19 meV, and so the Huang–Rhys factor is 37. That makes the band 0.27 eV wide at half its height in the cold, and 0.45 eV at 300 K. The two states' parabolas cross 0.27 eV up, which is the classical barrier to capture without light. Any error in DD-RSH-CAM's gap passes into these energies. Stiff modes rule the phonons' mean energy, so the Huang–Rhys factor is a lower bound. This hybrid's light wasn't checked against measurement.", "The charge 0 is stable by only 0.04 eV, which is within this method's error, so it may not be stable at all."]}, "run_times": {"this_property": ["Our DFT code, r²SCAN DFPT permittivity and Born charges with their ground state (6 atoms, 5×5×5 k-mesh, 5×5×5 k-mesh for the density and further k-points of its own for the field's response): 29 s on 4 vCPUs (Intel Xeon 6975P-C).", "Our DFT code, RPA@r²SCAN dielectric matrix at one q-point with its ground state (6 atoms, 4 k-points, 675 empty bands, 150 eV screening cutoff): 9 s on 16 vCPUs (AMD EPYC).", "Our DFT code, DD-RSH-CAM single point (6 atoms, 75 k-points): 24 s on 16 vCPUs (AMD EPYC).", "Our DFT code, DD-RSH-CAM's screened stand-in single point with band energies (6 atoms, 75 k-points, bands at 8 k-points): 59 s on 16 vCPUs (AMD EPYC).", "Our DFT code, r²SCAN single point, 2 runs (6 atoms): 5 s (75 k-points) and 11 s (245 k-points) on 4 vCPUs (Intel Xeon 6975P-C).", "Our DFT code, r²SCAN single point with band energies, 3 runs (6 atoms): from 4 s (5×5×5 k-mesh, bands at 4 k-points) to 8 s (75 k-points, bands at 29 k-points) on 4 vCPUs, summing to 18 s.", "Our DFT code, HSE06 single point with band energies (6 atoms, 75 k-points, bands at 8 k-points): 40 s on 16 vCPUs (AMD EPYC).", "Our DFT code, r²SCAN DFPT Γ-point phonons, permittivity and Born charges with their ground state (6 atoms, 5×5×5 k-mesh, 5×5×5 k-mesh for the density and further k-points of its own for the field's response): 64 s on 4 vCPUs (Intel Xeon 6975P-C).", "pydefect, finite-size charge corrections, 19 runs: 2 to 3 s each on 4 vCPUs (AMD EPYC), summing to 43 s.", "Its runs, timed or not, include those on the perfect crystal, and the semilocal search for the defect's structures."]}}